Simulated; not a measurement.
{"formula": "Fe2Mo3O8", "space_group": "Cmc2_1", "property": "the gap and the moments in a hybrid functional", "method": {"name": "a hybrid functional, starting from the crystal as relaxed in r²SCAN+U (U = 2.5 eV on Fe and 2.7 eV on Mo)", "program": "dft", "settings": {"hybrid": "r2SCANh"}, "run_in": "r²SCANh", "as_run": ["The DFT code calculated the crystal as relaxed in r²SCAN+U, with no atom moved and in its magnetic order, in r²SCANh, which has 10% exact exchange at every range, with the rest of exchange and correlation from r²SCAN."], "in_general": "Bands and any moments are made self-consistent in the hybrid from the ground state's magnetic order, with atoms held and without spin–orbit coupling. The less a crystal screens, the more exact exchange it needs. In our tests against 125 nonmagnetic solids' measured gaps, HSE06 was mostly nearer where PBE0 gave under 5 eV, which averaged 0.5 too wide. PBE0 was nearer above. Beyond 6.5 eV both fell short. The DFT code gives the levels and the moments, and our own scripts find the band edges among them.", "caveats": ["Those differ slightly, which adds to the error of any difference between the runs, and can by itself fail a check."]}, "notes": ["The DFT code calculated the crystal as relaxed in r²SCAN+U, with no atom moved and in its magnetic order, in r²SCANh, which has 10% exact exchange at every range, with the rest of exchange and correlation from r²SCAN."], "structure": {"cell": {"a": 5.778, "b": 10.014, "c": 10.13}, "sites": [["Fe", "4a", 0, 0.1684, 0], ["Fe", "4a", 0, 0.1685, 0.4403], ["Mo", "4a", 0, 0.3548, 0.7371], ["Mo", "8b", 0.2182, 0.4275, 0.2373], ["O", "4a", 0, 0.0152, 0.8528], ["O", "4a", 0, 0.1654, 0.6345], ["O", "4a", 0, 0.3333, 0.1218], ["O", "4a", 0, 0.4996, 0.3775], ["O", "8b", 0.2342, 0.2449, 0.8471], ["O", "8b", 0.2496, 0.0826, 0.1229]], "relaxed_in": "r²SCAN+U (U = 2.5 eV on Fe and 2.7 eV on Mo)", "starting_structure": "a measured one from the Crystallography Open Database"}, "values": {"band_gap_by_r²SCANh_in_eV": 1.29}, "notes_on_the_results": {"notes": ["Band gap (r²SCANh): 1.29 eV, indirect, from a point near k = (0.27, 0, 0) to the zone-boundary point k = (0.5, 0.5, 0.5). The least direct gap is 1.31 eV, at a point near k = (0.22, 0, 0). r²SCAN+U's own gap is 1.56 eV, from a point near k = (0.27, 0, 0) to Γ, and its least direct gap is 1.58 eV. Here k is in the reciprocal axes of the conventional cell.", "Moments in r²SCANh: Fe2 3.31 (3.31 before), Fe1 3.47 (3.45 before) μB, with a net moment of 0.00 μB per formula unit."]}, "run_times": {"this_calculation": ["r²SCANh single point with band energies (26 atoms, 24 k-points, bands at 5 k-points, spin-polarised): 2.2 min on 16 vCPUs (AMD EPYC).", "PBEsol+U single point, 2 runs (26 atoms, 12 k-points, spin-polarised): 18 to 30 s each on 4 vCPUs (AMD EPYC).", "PBEsol+U search for the lowest filling of the orbitals (26 atoms, 12 k-points, spin-polarised, light settings): 3.0 min on 4 vCPUs (AMD EPYC).", "r²SCANh single point with band energies (26 atoms, 24 k-points, bands at 5 k-points, spin-polarised): 6.7 min on 16 vCPUs (AMD EPYC).", "Together these used 2.6 vCPU-hours."]}}